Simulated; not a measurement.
{"series": "Capture at the levels of Pd_Ti in rutile TiO₂", "what_changes": "the charge", "about": "These values are gathered from the members' own records, and the series may have further members that aren't given here. A pair of members is compared in the methods that have both. The methods disagree on it if two put it in opposite orders, each by more than any stated margin, and it's otherwise too close to tell if one is within that margin. Signs are counted likewise. A percentage is null where the mean size is within the margin. Agreement between methods doesn't show that they're right.", "quantities": [{"quantity": "the level above the valence band, in eV", "methods_and_checks": ["DFT, in supercells of 120 to 224 sites, with the screened hybrid HSE06, r²SCAN with 1/ε∞ of exact exchange (DD-r²SCAN), the middle-range hybrid HISS and plain r²SCAN. Each has its own band edges and its own curves, along the line between the two charges' minima. A small v is a vacancy. HSE06's levels passed their lab check, missing 55 measured ones, mostly in Si, Ge and GaN, by 0.13 eV on average (10% of the gap), while HISS's and r²SCAN's failed it. HSE06's differences within a host missed by 0.14 eV, nearly their own mean size, its only three in oxides were about 0.4 eV too shallow, and no gate oxide or silicon nitride was checked."], "members": [{"member": "(+2/+1)", "note": "Its own record has further notes.", "HSE06": 0.35, "DD-r²SCAN": 0.44, "HISS": 0.82}, {"member": "(+1/0)", "note": "Its own record has further notes.", "HSE06": 0.37, "DD-r²SCAN": 0.41, "HISS": 0.79}, {"member": "(0/-1)", "note": "Its own record has further notes.", "HSE06": 1.86, "DD-r²SCAN": 1.87, "HISS": 2.21, "r²SCAN": 1.28}, {"member": "(-1/-2)", "note": "Its own record has further notes.", "HSE06": 2.08, "DD-r²SCAN": 2.03, "HISS": 2.43, "r²SCAN": 1.49}], "agreement": {"margin": 0.03, "all methods": {"on_each_member's_sign": {"agree": 4, "disagree": 0}, "on_each_pair's_order": {"agree": 5, "disagree": 0}}, "DD-r²SCAN against HSE06": {"on_each_member's_sign": {"agree": 4, "disagree": 0}, "on_each_pair's_order": {"agree": 5, "disagree": 0}, "mean_difference": 0.0225, "mean_absolute_difference_as_percent_of_the_mean_size": 4.1, "mean_absolute_difference_in_changes_between_members_as_percent_of_their_mean_size": 6.7}, "HISS against HSE06": {"on_each_member's_sign": {"agree": 4, "disagree": 0}, "on_each_pair's_order": {"agree": 5, "disagree": 0}, "mean_difference": 0.397, "mean_absolute_difference_as_percent_of_the_mean_size": 34.1, "mean_absolute_difference_in_changes_between_members_as_percent_of_their_mean_size": 6.4}, "r²SCAN against HSE06": {"on_each_member's_sign": {"disagree": 0}, "on_each_pair's_order": {"disagree": 0}, "mean_difference": -0.585, "mean_absolute_difference_as_percent_of_the_mean_size": 29.7, "mean_absolute_difference_in_changes_between_members_as_percent_of_their_mean_size": 4.5}}}, {"quantity": "the mean of the two charges' relaxation energies, in eV", "methods_and_checks": ["DFT, in supercells of 120 to 224 sites, with the screened hybrid HSE06, r²SCAN with 1/ε∞ of exact exchange (DD-r²SCAN), the middle-range hybrid HISS and plain r²SCAN. Each has its own band edges and its own curves, along the line between the two charges' minima. A small v is a vacancy. These missed their lab check: 20 in HSE06, mostly in GaN, were too large by 0.17 eV on average (53% of their mean), as an offset and not a factor, though changes within a host were good to 28%."], "members": [{"member": "(+2/+1)", "note": "Its own record has further notes. HSE06's, DD-r²SCAN's and HISS's rest on an extended curve.", "DD-r²SCAN": 0.97, "HISS": 1.2}, {"member": "(+1/0)", "note": "Its own record has further notes. HSE06's, DD-r²SCAN's and HISS's rest on an extended curve.", "HSE06": 1.02, "DD-r²SCAN": 0.99, "HISS": 1.22}, {"member": "(0/-1)", "note": "Its own record has further notes.", "HSE06": 0.98, "DD-r²SCAN": 0.93, "HISS": 1.14, "r²SCAN": 0.73}, {"member": "(-1/-2)", "note": "Its own record has further notes.", "HSE06": 1.16, "DD-r²SCAN": 1.12, "HISS": 1.34, "r²SCAN": 0.9}]}, {"quantity": "the classical barrier to capturing an electron, in eV, where the level is in the gap and the curves give one under 2.5", "methods_and_checks": ["DFT, in supercells of 120 to 224 sites, with the screened hybrid HSE06, r²SCAN with 1/ε∞ of exact exchange (DD-r²SCAN), the middle-range hybrid HISS and plain r²SCAN. Each has its own band edges and its own curves, along the line between the two charges' minima. A small v is a vacancy. These missed their lab check: half of 16 in HSE06 were 0.12 to 2.3 eV where the measured activation energy is under 0.09, so a high one doesn't show that the real capture is slow."], "members": [{"member": "(+2/+1)", "note": "Its own record has further notes. HSE06's and DD-r²SCAN's rest on an extended curve."}, {"member": "(+1/0)", "note": "Its own record has further notes."}, {"member": "(0/-1)", "note": "Its own record has further notes. HSE06's, DD-r²SCAN's and r²SCAN's rest on an extended curve.", "r²SCAN": 0.03}, {"member": "(-1/-2)", "note": "Its own record has further notes. HSE06's, DD-r²SCAN's and HISS's rest on an extended curve.", "HSE06": 0.01, "DD-r²SCAN": 0.02, "HISS": 0.03, "r²SCAN": 0.01}]}, {"quantity": "the classical barrier to capturing a hole, in eV, where the level is in the gap and the curves give one under 2.5", "methods_and_checks": ["DFT, in supercells of 120 to 224 sites, with the screened hybrid HSE06, r²SCAN with 1/ε∞ of exact exchange (DD-r²SCAN), the middle-range hybrid HISS and plain r²SCAN. Each has its own band edges and its own curves, along the line between the two charges' minima. A small v is a vacancy. These missed their lab check: half of 16 in HSE06 were 0.12 to 2.3 eV where the measured activation energy is under 0.09, so a high one doesn't show that the real capture is slow."], "members": [{"member": "(+2/+1)", "note": "Its own record has further notes. HSE06's, DD-r²SCAN's and HISS's rest on an extended curve.", "DD-r²SCAN": 0.07, "HISS": 0.04}, {"member": "(+1/0)", "note": "Its own record has further notes. HSE06's, DD-r²SCAN's and HISS's rest on an extended curve.", "DD-r²SCAN": 0.09, "HISS": 0.05}, {"member": "(0/-1)", "note": "Its own record has further notes.", "r²SCAN": 0.08}, {"member": "(-1/-2)", "note": "Its own record has further notes. HSE06's, DD-r²SCAN's, HISS's and r²SCAN's rest on an extended curve.", "r²SCAN": 0.09}]}]}